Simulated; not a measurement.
{"formula": "Ti8WBi2", "space_group": "C2/m", "property": "electric field gradients and quadrupole couplings", "method": {"name": "r²SCAN", "program": "dft", "known_error": "In our tests on 74 crystals, none a known magnet or with a U, 83 quadrupole couplings lay typically 10% from the measured ones, but small ones can be far off, and in four salts with nearly degenerate d orbitals Fe's Mössbauer splittings were mostly 1.6 to 3 times too large."}, "notes": ["The gradients are for atoms at rest. Vzz is the tensor's principal value of largest size. A coupling is the size of eQVzz/h, for the isotope's tabulated quadrupole moment Q (Stone, IAEA, INDC(NDS)-0833, 2021, and for Bi arXiv:2503.19488). A site's number counts its element's sites in the structure's order. The gradients are calculated with harder PAW data than usual, which can change the gradients at elements other than Bi by about a tenth.", "Spin–orbit coupling is left out, which can move the gradients at and beside W and Bi. In our tests it moved some heavy elements' by next to nothing, and Bi's in Bi₂Se₃ by over half.", "The gradients are those of the magnetic state, whose order, uneven filling of the orbitals or slight distortion can give a site a gradient or an asymmetry that the structure's symmetry forbids. Where it makes a site's atoms differ, the largest is given. An NQR line leaves out the hyperfine field of that order, which would split it.", "The remaining notes are on the crystal's structure and ground state.", "r²SCAN can give a metal moments that are too large, or that the real one lacks, and can choose the wrong order."], "caution": "Some of these results are doubtful; see the notes after them.", "structure": {"cell": {"a": 14.632, "b": 4.707, "c": 6.384, "beta": 110.39}, "sites": [["Ti", "4i", 0.1033, 0, 0.412], ["Ti", "4i", 0.1479, 0, 0.8981], ["Ti", "4i", 0.338, 0, 0.8299], ["Ti", "4i", 0.4942, 0, 0.2465], ["W", "2a", 0, 0, 0], ["Bi", "4i", 0.3088, 0, 0.3279]], "relaxed_in": "r²SCAN", "starting_structure": "a calculated one from the Alexandria database"}, "values": {"sites": {"Ti1": {"Vzz_1e21_V_per_m2": 5.52, "asymmetry": 0.26, "isotope": "49Ti", "quadrupole_coupling_size_MHz": 32.9, "highest_NQR_line_MHz": 7.01}, "Ti2": {"Vzz_1e21_V_per_m2": 2.01, "asymmetry": 0.33, "isotope": "49Ti", "quadrupole_coupling_size_MHz": 12.0, "highest_NQR_line_MHz": 2.54}, "Ti3": {"Vzz_1e21_V_per_m2": 2.08, "asymmetry": 0.23, "isotope": "49Ti", "quadrupole_coupling_size_MHz": 12.4, "highest_NQR_line_MHz": 2.65}, "Ti4": {"Vzz_1e21_V_per_m2": -3.66, "asymmetry": 0.19, "isotope": "49Ti", "quadrupole_coupling_size_MHz": 21.9, "highest_NQR_line_MHz": 4.67}, "W": {"Vzz_1e21_V_per_m2": -35.5, "asymmetry": 0.55}, "Bi": {"Vzz_1e21_V_per_m2": -16.3, "asymmetry": 0.48, "Vzz_axis": "along b", "isotope": "209Bi", "quadrupole_coupling_size_MHz": 166, "highest_NQR_line_MHz": 27.1}}}, "ground_state": {"method": "r²SCAN", "program": "dft", "energy_above_hull_meV_per_atom": 98, "magnetic_order": "antiferromagnetic"}, "notes_on_the_results": {"notes": ["By Löwdin's projections, Bi's p orbital along the axis of Vzz holds 1.35 electrons, and the two across it 1.29 each on average. These counts move charge from anions to cations, so they compare only between sites with like neighbours, and to about 0.03 electron. In our tests an imbalance of under 0.2 electron followed the gradient poorly.", "At Ti1, Ti2, Ti3, Ti4 and W, a coarser mesh of k-points may change the gradient by up to a quarter, or by 0.04 × 10²¹ V/m² where it is small.", "The remaining notes are on the crystal's structure and ground state.", "Started from a learned potential's guess instead, DFT relaxes the crystal into another form, with space group Immm and 19.02 Å³ per atom, which is 4 meV per atom lower."]}, "run_times": {"this_property": ["r²SCAN single point with electric field gradients, 2 runs (11 atoms, spin-polarised, 800 eV cutoff): 4.5 min (480 k-points) and 7.9 min (960 k-points) on 16 vCPUs (AMD EPYC).", "r²SCAN single point (11 atoms, 576 k-points, spin-polarised): 2.6 min on 16 vCPUs (AMD EPYC).", "Together these used 4.0 vCPU-hours."]}}